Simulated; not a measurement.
{"formula": "Nb9VO25", "space_group": "I-4", "property": "effective masses", "method": {"name": "r²SCAN without spin–orbit coupling or phonons, as the bare bands' conductivity masses, averaged over each edge's carriers at 300 K", "program": "The DFT code and BoltzTraP2 26.3.1", "known_error": "We have no test on bands as narrow as its holes', whose masses depend strongly on the functional, and whose real carriers often hop as small polarons, while in our tests the electrons' masses of 12 semiconductors were 8% off HSE06's."}, "notes": ["A carrier's mass is the harmonic mean over directions.", "The distance to the next band is the least at one k-point, among the states within 0.1 eV of the edge.", "Coordinates of k are in the reciprocal axes of the conventional cell.", "The remaining notes are on the crystal's structure and ground state.", "In our tests on thirteen oxides of pentavalent V, the gap in r²SCAN was from 13% narrower than the measured one to 30% wider, and more often wider."], "values": {"electron_mass_mₑ": 1.7, "electron_masses_by_direction_mₑ": {"in the ab plane": 9.0, "along c": 0.64}, "electron_density_of_states_mass_mₑ": 3.0, "effective_density_of_conduction_states_at_300_K_per_cm3": 1.3e+20, "conduction_bottom_at": "Γ", "distance_to_the_next_conduction_band_eV": 0.12, "hole_mass_mₑ": 5.0, "hole_masses_by_direction_mₑ": {"in the ab plane": 7.4, "along c": 3.0}, "hole_density_of_states_mass_mₑ": 5.5, "effective_density_of_valence_states_at_300_K_per_cm3": 3.2e+20, "valence_top_at": "zone-boundary point k = (0.5, 0.5, 0.5)", "distance_to_the_next_valence_band_eV": 0.0}, "structure": {"cell": {"a": 15.79, "c": 3.818}, "sites": [["Nb", "2a", 0, 0, 0], ["Nb", "8g", 0.106, 0.2183, 0.0002], ["Nb", "8g", 0.1161, 0.6752, 0.992], ["V", "2c", 0, 0.5, 0.25], ["O", "2b", 0, 0, 0.5], ["O", "8g", 0.012, 0.7204, 0.9924], ["O", "8g", 0.0515, 0.116, 0.0013], ["O", "8g", 0.055, 0.4271, 0.4894], ["O", "8g", 0.112, 0.2513, 0.4979], ["O", "8g", 0.1473, 0.6584, 0.5012], ["O", "8g", 0.1764, 0.783, 0.0076]], "relaxed_in": "r²SCAN", "starting_structure": "a calculated one from the Materials Project"}, "ground_state": {"method": "r²SCAN", "program": "dft", "energy_above_hull_meV_per_atom": 0, "magnetic_order": "none"}, "run_times": {"this_property": ["r²SCAN single point with band energies, 5 runs (35 atoms, 24 k-points): from 17 s (bands at 24 k-points) to 98 s (bands at 320 k-points) on 16 vCPUs (AMD EPYC), summing to 5.3 min.", "BoltzTraP2, band interpolation and Boltzmann transport (35 atoms, 11 bands, 346 irreducible k-points): 5 s on 4 vCPUs (AMD EPYC).", "Together these used 85 vCPU-minutes."]}}